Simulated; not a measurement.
{"formula": "Mn3In2I8", "space_group": "C2/m", "property": "altermagnetism and spin splitting", "method": {"name": "r²SCAN+U+rVV10 (U = 1.7 eV on Mn)", "program": "dft", "known_error": "Its classing of a given order agreed with a second analysis for all 137 antiferromagnets in our tests, so it is as sure as the calculated order and structure."}, "notes": ["These values belong to the calculated collinear order, which may well not be the real one, and another order would have others.", "The values leave out spin–orbit coupling.", "The remaining notes are on the crystal's structure and ground state.", "In our tests on five chlorides and bromides, the gap in r²SCAN with a U was up to 1.5 eV too narrow.", "r²SCAN+U+rVV10 can choose the wrong magnetic order, or give one to a crystal that really has none."], "structure": {"cell": {"a": 15.695, "b": 8.536, "c": 7.379, "beta": 90.39}, "sites": [["Mn", "2a", 0, 0, 0], ["Mn", "4h", 0, 0.2547, 0.5], ["In", "4i", 0.2661, 0, 0.9838], ["I", "4i", 0.1052, 0, 0.3364], ["I", "4i", 0.3885, 0, 0.6295], ["I", "8j", 0.1018, 0.2396, 0.8281]], "relaxed_in": "r²SCAN+U+rVV10 (U = 1.7 eV on Mn)", "starting_structure": "a calculated one from the Alexandria database"}, "values": {"is_altermagnet": false, "largest_spin_moment_within_a_sphere_μB": 4.62}, "ground_state": {"method": "r²SCAN+U+rVV10", "program": "dft", "energy_above_hull_meV_per_atom": 68, "magnetic_order": "antiferromagnetic"}, "notes_on_the_results": {"notes": ["In the calculated order, spins are parallel out to 7.38 Å, and opposed in all of the Mn2–Mn2 pairs at 7.85 Å and in none at 8.48 Å. An element's sites are numbered as they come in the structure. The real crystal's pattern can be another.", "It isn't an altermagnet, since a translation takes one spin's atoms to the other's, which makes the two spins' bands the same at every k-point. None of the orders that were searched is one."]}}